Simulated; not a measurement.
{"formula": "Sc4Fe3Al16", "space_group": "P4/mmm", "property": "altermagnetism and spin splitting", "method": {"name": "r²SCAN", "program": "dft", "known_error": "Its classing of a given order agreed with a second analysis for all 137 antiferromagnets in our tests, so it is as sure as the calculated order and structure."}, "notes": ["In the calculated order, spins are opposed in all of the Fe2–Fe2 pairs at 4.17 Å and in none of the Fe1–Fe1 pairs at 5.90 Å. An element's sites are numbered as they come in the structure. The real crystal's pattern can be another.", "The remaining notes are on the crystal's structure and ground state.", "r²SCAN puts the magnetic metals Cr, Fe and Co too low in energy beside many of their compounds, so one that has been made can seem unstable, most of all where that element is among its competing phases.", "r²SCAN can give a metal moments that are too large, or that the real one lacks, and can choose the wrong order."], "structure": {"cell": {"a": 5.902, "c": 10.892}, "sites": [["Sc", "4i", 0, 0.5, 0.188], ["Fe", "1a", 0, 0, 0], ["Fe", "2e", 0, 0.5, 0.5], ["Al", "2g", 0, 0, 0.2125], ["Al", "2h", 0.5, 0.5, 0.1935], ["Al", "4j", 0.2768, 0.2768, 0], ["Al", "8r", 0.2508, 0.2508, 0.3794]], "relaxed_in": "r²SCAN", "starting_structure": "a calculated one from the Alexandria database"}, "values": {"is_altermagnet": false, "largest_spin_moment_within_a_sphere_μB": 1.67}, "ground_state": {"method": "r²SCAN", "program": "dft", "energy_above_hull_meV_per_atom": 64, "magnetic_order": "antiferromagnetic"}, "notes_on_the_results": {"notes": ["It isn't an altermagnet, since a translation takes one spin's atoms to the other's, which makes the two spins' bands the same at every k-point. None of the orders that were searched is one."]}}